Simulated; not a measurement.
{"material": "Ti(0001) on C(0001) (graphite structure)", "family": "metal films on ceramics with which they would react", "design": {"metal": "Ti(0001)", "substrate": "graphite(0001)"}, "interface": "Ti(0001) on C(0001) (graphite structure)", "metal_structure": "hcp", "model": "A clean film on a clean face, at 0 K. It is strained to a common cell with at least six of its atoms to a layer, and never to a smaller one or a multiple of that, even where the two lattices match, so it usually meets the face at many different sites. The work of adhesion is the work to part them, or twice the metal's surface energy if that is less. The contact angle follows from it by the Young–Dupré equation.", "method": "r²SCAN+rVV10 with PAW at 450 eV, in the DFT code. The learned potential PET-MAD searched for the face's reconstruction and the film's placing, and DFT relaxed the lowest that it found, with the ceramic's lower half held and the film's outer layers rigid. There is no dipole correction. The ceramic's surface energy is for a slab 50 Å thick, with four times the layers of the one under the film and all its atoms free, by r²SCAN+rVV10, with its own PAW datasets and a smooth cutoff centred on 450 eV, with a dipole correction and 0.05 eV of smearing. A slab half as thick gives the same within 1%. Each material's crystal, the ceramic's surface energy, the metal's and an insulator's band edges were calculated once beforehand, and aren't among this design's timed runs. The crystals and edges are from the DFT code, and a surface energy whose method isn't given above is from the DFT code.", "check_against_measurements": {"summary": "This method failed its check. On 45 pairs that would react, changes in the work of adhesion were 1.3 J/m² from those of liquid drops, mostly read at second hand, where 0.45 was allowed and predicting none gives 0.94. Under half of the large changes had the right sign. The drops' works were divided by 0.78, for temperature. A real drop lies on the products of its reaction, while this film lies on the unreacted crystal. The angle was not scored, and the height and any barrier are unchecked.", "properties": {}}, "caution": "Some of these results are doubtful; see the notes after them.", "work_of_adhesion_J_per_m2": 2.14, "work_to_part_J_per_m2": 2.14, "work_to_part_before_sides_relax_J_per_m2": 2.52, "work_to_part_by_PET_MAD_J_per_m2": 1.14, "given_back_as_sides_relax_J_per_m2": {"film": 0.09, "ceramic": 0.3}, "contact_angle_degrees": 96, "metal_surface_energy_J_per_m2": 2.4, "ceramic_surface_energy_mean_of_both_faces_J_per_m2": 0.22, "first_layer_above_highest_ceramic_atom_angstrom": 1.91, "first_layer_to_nearest_ceramic_atom": {"Ti–C": {"least_angstrom": 2.22, "mean_angstrom": 2.31, "film_atoms": 9, "film_atoms_near_the_least": 9, "near_means_within_angstrom": 0.35}}, "in_the_top_angstrom_of_a_cell_of_the_bare_face": "2 C", "area_angstrom2": 67.9, "film_principal_strains": [0.0077, 0.0077], "angle_as_laid_between_film_shortest_in_plane_bond_and_face_shortest_repeat_degrees": 13.9, "k_mesh": [3, 3, 1], "structure_relaxed_by_PET_MAD": {"cell_angstrom": [[-8.593, 2.126, 0.0], [2.455, -8.505, 0.0], [0.0, 0.0, 30.955]], "elements": ["C", "C", "C", "C", "C", "C", "C", "C", "C", "C", "C", "C", "C", "C", "C", "C", "C", "C", "C", "C", "C", "C", "C", "C", "C", "C", "C", "C", "C", "C", "C", "C", "C", "C", "C", "C", "C", "C", "C", "C", "C", "C", "C", "C", "C", "C", "C", "C", "C", "C", "C", "C", "C", "C", "C", "C", "C", "C", "C", "C", "C", "C", "C", "C", "C", "C", "C", "C", "C", "C", "C", "C", "C", "C", "C", "C", "C", "C", "C", "C", "C", "C", "C", "C", "C", "C", "C", "C", "C", "C", "C", "C", "C", "C", "C", "C", "C", "C", "C", "C", "C", "C", "C", "C", "Ti", "Ti", "Ti", "Ti", "Ti", "Ti", "Ti", "Ti", "Ti", "Ti", "Ti", "Ti", "Ti", "Ti", "Ti", "Ti", "Ti", "Ti", "Ti", "Ti", "Ti", "Ti", "Ti", "Ti", "Ti", "Ti", "Ti", "Ti", "Ti", "Ti", "Ti", "Ti", "Ti", "Ti", "Ti", "Ti"], "positions_angstrom": [[-3.719, -6.396, 5.5], [-4.947, -4.269, 5.5], [-6.174, -2.143, 5.5], [-7.402, -0.017, 5.5], [-1.264, -6.396, 5.5], [-2.492, -4.269, 5.5], [-3.719, -2.143, 5.5], [-4.947, -0.017, 5.5], [1.191, -6.396, 5.5], [-0.037, -4.269, 5.5], [-1.264, -2.143, 5.5], [-2.492, -0.017, 5.5], [-0.037, -0.017, 5.5], [-2.492, -5.687, 5.5], [-3.719, -3.561, 5.5], [-4.947, -1.434, 5.5], [-6.174, 0.692, 5.5], [-0.037, -5.687, 5.5], [-1.264, -3.561, 5.5], [-2.492, -1.434, 5.5], [-3.719, 0.692, 5.5], [-6.174, -3.561, 5.5], [-7.402, -1.434, 5.5], [-0.037, -1.434, 5.5], [1.191, -7.813, 5.5], [-4.947, -5.687, 5.5], [-3.683, -6.378, 9.065], [-4.91, -4.252, 9.065], [-6.138, -2.126, 9.065], [-7.365, 0.0, 9.065], [-1.228, -6.378, 9.065], [-2.455, -4.252, 9.065], [-3.683, -2.126, 9.065], [-4.91, 0.0, 9.065], [1.228, -6.378, 9.065], [0.0, -4.252, 9.065], [-1.228, -2.126, 9.065], [-2.455, 0.0, 9.065], [0.0, 0.0, 9.065], [-3.683, -4.961, 9.065], [-4.91, -2.835, 9.065], [-6.138, -0.709, 9.065], [-7.365, 1.418, 9.065], [-1.228, -4.961, 9.065], [-2.455, -2.835, 9.065], [-3.683, -0.709, 9.065], [-2.455, -7.087, 9.065], [1.228, -4.961, 9.065], [0.0, -2.835, 9.065], [-1.228, -0.709, 9.065], [-0.0, -7.087, 9.065], [-6.138, -4.961, 9.065], [-3.72, -6.36, 12.886], [-4.948, -4.234, 12.887], [-6.175, -2.107, 12.886], [-7.403, 0.019, 12.889], [-1.265, -6.36, 12.883], [-2.493, -4.234, 12.886], [-3.72, -2.108, 12.891], [-4.948, 0.019, 12.885], [1.19, -6.36, 12.882], [-0.038, -4.234, 12.885], [-1.265, -2.108, 12.892], [-2.492, 0.019, 12.887], [-0.038, 0.019, 12.889], [-2.493, -5.651, 12.884], [-3.72, -3.525, 12.89], [-4.948, -1.399, 12.888], [-6.175, 0.728, 12.886], [-0.038, -5.651, 12.882], [-1.265, -3.525, 12.89], [-2.493, -1.399, 12.891], [-3.72, 0.727, 12.884], [-6.176, -3.525, 12.886], [-7.403, -1.399, 12.888], [-0.038, -1.399, 12.892], [1.19, -7.777, 12.886], [-4.948, -5.651, 12.887], [-3.799, -6.248, 16.337], [-5.024, -4.134, 16.379], [-6.252, -2.017, 16.379], [-7.462, 0.11, 16.571], [-1.344, -6.264, 16.26], [-2.572, -4.129, 16.253], [-3.803, -2.011, 16.376], [-5.034, 0.11, 16.256], [1.117, -6.267, 16.254], [-0.103, -4.145, 16.334], [-1.356, -2.027, 16.558], [-2.585, 0.106, 16.328], [-6.262, -6.243, 16.575], [-3.8, -4.85, 16.258], [-5.026, -2.72, 16.273], [-6.244, -0.587, 16.32], [-7.468, 1.548, 16.572], [-1.348, -4.85, 16.387], [-2.57, -2.732, 16.309], [-3.796, -0.593, 16.252], [-2.566, -6.974, 16.386], [1.108, -4.844, 16.258], [-0.11, -2.738, 16.559], [-1.365, -0.591, 16.564], [-0.118, -6.968, 16.389], [-6.266, -4.84, 16.317], [-6.266, -7.677, 18.52], [-7.792, -1.944, 18.455], [-3.395, -8.249, 18.444], [-7.176, -4.891, 18.453], [-5.021, -2.707, 18.481], [-9.121, -7.067, 18.458], [-4.311, -5.494, 18.456], [-10.648, -1.363, 18.446], [-9.94, -4.128, 18.459], [-9.123, -0.83, 20.786], [-8.318, -3.609, 20.74], [-6.218, -1.476, 20.75], [-7.5, -6.496, 20.784], [-5.519, -4.353, 20.753], [-11.964, -0.182, 20.75], [-4.635, -7.195, 20.785], [-11.222, -2.98, 20.738], [-10.316, -5.806, 20.742], [-6.267, -7.68, 23.142], [-7.904, -2.011, 23.142], [-3.403, -8.389, 23.142], [-7.085, -4.846, 23.142], [-5.039, -2.719, 23.142], [-9.131, -6.972, 23.142], [-4.221, -5.554, 23.142], [-10.768, -1.302, 23.142], [-9.95, -4.137, 23.142], [-9.131, -0.829, 25.456], [-8.313, -3.664, 25.456], [-6.267, -1.538, 25.456], [-7.495, -6.499, 25.456], [-5.449, -4.373, 25.456], [-11.996, -0.121, 25.456], [-4.63, -7.208, 25.456], [-11.177, -2.956, 25.456], [-10.359, -5.79, 25.456]]}, "structure_relaxed_by_DFT": {"cell_angstrom": [[-8.593, 2.126, 0.0], [2.455, -8.505, 0.0], [0.0, 0.0, 30.955]], "elements": ["C", "C", "C", "C", "C", "C", "C", "C", "C", "C", "C", "C", "C", "C", "C", "C", "C", "C", "C", "C", "C", "C", "C", "C", "C", "C", "C", "C", "C", "C", "C", "C", "C", "C", "C", "C", "C", "C", "C", "C", "C", "C", "C", "C", "C", "C", "C", "C", "C", "C", "C", "C", "C", "C", "C", "C", "C", "C", "C", "C", "C", "C", "C", "C", "C", "C", "C", "C", "C", "C", "C", "C", "C", "C", "C", "C", "C", "C", "C", "C", "C", "C", "C", "C", "C", "C", "C", "C", "C", "C", "C", "C", "C", "C", "C", "C", "C", "C", "C", "C", "C", "C", "C", "C", "Ti", "Ti", "Ti", "Ti", "Ti", "Ti", "Ti", "Ti", "Ti", "Ti", "Ti", "Ti", "Ti", "Ti", "Ti", "Ti", "Ti", "Ti", "Ti", "Ti", "Ti", "Ti", "Ti", "Ti", "Ti", "Ti", "Ti", "Ti", "Ti", "Ti", "Ti", "Ti", "Ti", "Ti", "Ti", "Ti"], "positions_angstrom": [[-3.719, -6.396, 5.5], [-4.947, -4.269, 5.5], [-6.174, -2.143, 5.5], [-7.402, -0.017, 5.5], [-1.264, -6.396, 5.5], [-2.492, -4.269, 5.5], [-3.719, -2.143, 5.5], [-4.947, -0.017, 5.5], [1.191, -6.396, 5.5], [-0.037, -4.269, 5.5], [-1.264, -2.143, 5.5], [-2.492, -0.017, 5.5], [-0.037, -0.017, 5.5], [-2.492, -5.687, 5.5], [-3.719, -3.561, 5.5], [-4.947, -1.434, 5.5], [-6.174, 0.692, 5.5], [-0.037, -5.687, 5.5], [-1.264, -3.561, 5.5], [-2.492, -1.434, 5.5], [-3.719, 0.692, 5.5], [-6.174, -3.561, 5.5], [-7.402, -1.434, 5.5], [-0.037, -1.434, 5.5], [1.191, -7.813, 5.5], [-4.947, -5.687, 5.5], [-3.683, -6.378, 9.065], [-4.91, -4.252, 9.065], [-6.138, -2.126, 9.065], [-7.365, 0.0, 9.065], [-1.228, -6.378, 9.065], [-2.455, -4.252, 9.065], [-3.683, -2.126, 9.065], [-4.91, 0.0, 9.065], [1.228, -6.378, 9.065], [0.0, -4.252, 9.065], [-1.228, -2.126, 9.065], [-2.455, 0.0, 9.065], [0.0, 0.0, 9.065], [-3.683, -4.961, 9.065], [-4.91, -2.835, 9.065], [-6.138, -0.709, 9.065], [-7.365, 1.418, 9.065], [-1.228, -4.961, 9.065], [-2.455, -2.835, 9.065], [-3.683, -0.709, 9.065], [-2.455, -7.087, 9.065], [1.228, -4.961, 9.065], [0.0, -2.835, 9.065], [-1.228, -0.709, 9.065], [0.0, -7.087, 9.065], [-6.138, -4.961, 9.065], [-3.724, -6.351, 12.467], [-4.952, -4.225, 12.469], [-6.179, -2.098, 12.468], [-7.406, 0.027, 12.478], [-1.269, -6.351, 12.459], [-2.496, -4.225, 12.465], [-3.724, -2.099, 12.47], [-4.951, 0.028, 12.464], [1.186, -6.351, 12.462], [-0.041, -4.225, 12.466], [-1.269, -2.099, 12.48], [-2.496, 0.028, 12.467], [-0.041, 0.028, 12.479], [-2.496, -5.642, 12.462], [-3.724, -3.516, 12.47], [-4.951, -1.39, 12.469], [-6.179, 0.736, 12.47], [-0.041, -5.642, 12.46], [-1.269, -3.517, 12.471], [-2.496, -1.39, 12.475], [-3.724, 0.736, 12.462], [-6.179, -3.516, 12.468], [-7.407, -1.39, 12.472], [-0.041, -1.39, 12.486], [1.186, -7.768, 12.47], [-4.952, -5.642, 12.473], [-3.805, -6.253, 15.791], [-5.026, -4.136, 15.854], [-6.252, -2.022, 15.858], [-7.465, 0.102, 16.02], [-1.346, -6.268, 15.776], [-2.57, -4.134, 15.732], [-3.808, -2.017, 15.856], [-5.038, 0.109, 15.728], [1.114, -6.276, 15.733], [-0.103, -4.147, 15.794], [-1.363, -2.029, 16.026], [-2.586, 0.099, 15.797], [-6.258, -6.247, 16.023], [-3.803, -4.855, 15.73], [-5.029, -2.724, 15.76], [-6.248, -0.589, 15.766], [-7.468, 1.54, 16.015], [-1.348, -4.857, 15.884], [-2.57, -2.737, 15.772], [-3.797, -0.598, 15.733], [-2.568, -6.976, 15.88], [1.107, -4.847, 15.732], [-0.115, -2.744, 16.017], [-1.365, -0.591, 16.02], [-0.123, -6.973, 15.88], [-6.268, -4.848, 15.77], [-6.254, -7.691, 18.082], [-7.741, -1.92, 17.887], [-3.395, -8.228, 17.874], [-7.219, -4.947, 17.88], [-5.028, -2.73, 18.002], [-9.107, -7.164, 17.891], [-4.373, -5.483, 17.886], [-10.606, -1.393, 17.878], [-9.939, -4.145, 17.995], [-9.15, -0.92, 20.207], [-8.232, -3.586, 20.153], [-6.264, -1.442, 20.194], [-7.541, -6.438, 20.208], [-5.523, -4.435, 20.197], [-11.894, -0.172, 20.198], [-4.532, -7.197, 20.207], [-11.275, -2.941, 20.153], [-10.31, -5.899, 20.154], [-6.256, -7.684, 22.552], [-7.893, -2.014, 22.552], [-3.392, -8.392, 22.552], [-7.074, -4.849, 22.552], [-5.028, -2.722, 22.552], [-9.12, -6.975, 22.552], [-4.21, -5.557, 22.552], [-10.757, -1.305, 22.552], [-9.939, -4.14, 22.552], [-9.12, -0.832, 24.865], [-8.302, -3.667, 24.865], [-6.256, -1.541, 24.865], [-7.484, -6.502, 24.865], [-5.438, -4.376, 24.865], [-11.985, -0.124, 24.865], [-4.619, -7.211, 24.865], [-11.166, -2.959, 24.865], [-10.348, -5.794, 24.865]]}, "notes_on_the_results": {"warnings": ["The ceramic's top, from which the height is taken, is at its highest C, and 0.24 Å above the bare face's. Of the atoms in its outer 1 Å, 6 of 26 C have risen by 0.22 to 0.24 Å. The rest have kept their heights within 0.1 Å.", "The ceramic itself would cleave for less than the work of adhesion, at 0.43 J/m².", "The film lies on a thinner slab than the surface energy is for, and wasn't tried on a thicker one.", "PET-MAD has no long-range dispersion, and widens the gaps between this crystal's layers. The lowest is held 6% too wide. DFT may have stopped before the upper ones closed, so a rise of the whole top layer isn't the film's doing, and the work to part may be a little low.", "By PET-MAD's energies of known phases, these two would react, by 0.99 eV an atom. This is their contact before any new phase has grown."]}, "run_times": ["search of a film's placings with PET-MAD (140 atoms): 128 s on 16 vCPUs (AMD EPYC).", "r²SCAN+rVV10 relaxation of a slab, 5 runs (36 to 140 atoms): 95 to 459 s each on 16 vCPUs (AMD EPYC, Intel Xeon)."]}